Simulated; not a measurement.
{"what": "The passage of one Mo atom through monolayer 1H-MoS₂ with one Mo vacancy.", "series": ["Metals through monolayer 1H-MoS₂ with one Mo vacancy (the metal changes)", "Mo through openings in monolayer 1H-MoS₂ (the opening changes)", "Mo through sheets with one metal vacancy (the sheet changes)"], "method": "Plane-wave PAW DFT in our DFT code, with a smooth cutoff about 450 eV, Gaussian smearing of 0.01 eV, a dipole correction and a search for lower electronic states at each minimum and top. Structures, and every value that names no other method, are from r²SCAN+rVV10 on Γ alone, at its own lattice constant. The values of HSE06+rVV10, rev-vdW-DF2, RPBE are single points at those structures, and not their own minima or saddles. HSE06's rVV10 has our DFT code's own fitted damping. RPBE has no dispersion. Each value under energies includes the change that r²SCAN+rVV10 gave on a Γ-centred 3×3 k-mesh. The periodic cell is neutral, with one guest, and the sheet free-standing, with no substrate, metal film or field. Energies are static, with no zero-point or thermal terms, and with collinear spin and no spin–orbit coupling.", "search": "The learned potential PET-MAD-S 1.6 proposed the structures: it dropped the atom on up to ten spots of each face (or of one, where they're alike) and put it at 16 random places in the sheet, all within 2.4 Å of the defect's middle. The minima and tops given here were then relaxed in r²SCAN+rVV10, with every atom free and the cell fixed, the tops by a climbing elastic band. The atom was also dropped into the widest channel in r²SCAN+rVV10 itself. The path is the lowest over all those hops, which may be joined through copies by symmetry. Hops that looked far lower than the highest weren't climbed. No path was tried on which the atom stays behind in place of one of the sheet's, so a lower route may exist.", "lab_check": "The barriers are unchecked, as we found no measured one for a metal's passage through a known opening. Against related measurements, mostly on supported sheets or bulk crystals, r²SCAN+rVV10 missed two of our marks. Taking a top under the free atom's energy plus 0.3 eV as passable, it gave 4 of 5 reported outcomes (3 of them inferred with DFT's help), but not the only one that was blocked, Au at bilayer silica. For K on graphene it gave a binding 46% (0.46 eV) stronger, and a height just over 7% lower, than those on graphite, against marks of 25% and 7%. It met our marks on 6 bond lengths in graphene's holes (1.2% off on average; 4 are EXAFS fits of N-doped carbon powders) and on adatoms' sites and magnetism (5 of 6 right, but not Co's site).", "known_errors": "The search can miss a lower path or minimum. A second one, with other random starts and twice the effort, moved 5 of 58 random cases' barriers by over 0.1 eV: one down by 0.4 eV (53%), and four up by 8 to 14%. Another learned potential led DFT to a barrier over 0.1 eV lower in 2 of 27 (by 4 to 5%), and to such a deeper minimum in 1 of 28 (by 7% of its binding). Cells about twice as large moved 10 barriers by 0.05 eV on average (1.5% of their mean, but 45% of the smallest), and their binding energies by up to 7%, though the cases that depend most on the k-mesh weren't among them. In 4 cases VASP, on the same structures, differed by up to 0.02 eV in the barrier (at most 8%) and up to 0.13 eV in the binding energy (29% of that one).", "definitions": "A minimum counts if the guest has pulled none of the sheet's atoms from its place and lies within 3.2 Å of the defect's axis, or else only where no other was found. A landing is the lowest such one that an atom dropped from that side relaxed into, which can lie within the sheet, or at which the proposed paths stopped at over 2.1 Å from the middle on that side, if the way from there has the same top. A barrier is the path's top over that landing, so it leaves out the energy to get away again afterwards. The binding energy is the free atom's and the empty sheet's, less that of the deepest minimum that counts, which needn't lie on the path. A height is over the sheet's middle plane, as that lies about the atom. The solid metal is bcc Mo.", "empty_sheet": {"cell": "Mo26S54", "unstrained_lattice_constant_A": 3.172, "faces_are_alike": true, "widest_straight_channel_radius_to_the_nuclei_A": 1.92, "cell_moment_muB": {"r²SCAN+rVV10": 0.0, "HSE06+rVV10": 0.0, "rev-vdW-DF2": 0.0, "RPBE": 0.0}, "highest_filled_and_lowest_empty_level_from_the_upper_vacuum_eV": {"r²SCAN+rVV10": [-5.96, -5.46], "HSE06+rVV10": [-6.27, -5.38]}, "about": "This is the lowest form that was found from starts near the plain cut. One whose atoms have hopped to other sites could be lower.", "largest_move_as_the_opening_relaxed_A": 0.09}, "free_atom_moment_muB": {"r²SCAN+rVV10": 6.0, "HSE06+rVV10": 6.0, "rev-vdW-DF2": 6.0, "RPBE": 6.0}, "outcome": "From above the atom relaxes as far as it does from below, so no barrier was found on the way in. What holds it back is the depth of its minimum. Another drop stopped further out, at a height of 2.2 Å and 7.9 eV higher in r²SCAN+rVV10, and the hop in from there wasn't climbed. In r²SCAN+rVV10 the opening holds the atom 12.4 eV more tightly than the perfect sheet does, so getting away costs more than passing.", "energies": {"barrier_from_above_eV": {"r²SCAN+rVV10": 0.0}, "binding_energy_eV": {"r²SCAN+rVV10": 13.54, "HSE06+rVV10": 14.28, "rev-vdW-DF2": 13.93, "RPBE": 12.63}, "deepest_minimum_over_the_solid_metal_eV": {"r²SCAN+rVV10": -7.55}, "deepest_minimum_over_an_adatom_on_the_perfect_sheet_eV": {"r²SCAN+rVV10": -12.36, "HSE06+rVV10": -13.07, "rev-vdW-DF2": -12.22, "RPBE": -11.81}}, "agreement": {"binding_energy": "The 4 functionals span 1.65 eV (12% of r²SCAN+rVV10's value), and agree on the sign."}, "landing_from_above": {"height_A": 0.0, "nearest_neighbours_A": {"S": [2.4, 2.4, 2.4, 2.4, 2.4, 2.4], "Mo": [3.17, 3.17, 3.17, 3.17, 3.17, 3.17]}, "guest_hirshfeld_moment_muB": 0.0, "guest_bader_charge_e": 1.33, "largest_move_of_a_sheet_atom_A": 0.09, "cell_moment_muB": {"r²SCAN+rVV10": 0.0, "HSE06+rVV10": 0.0, "rev-vdW-DF2": 0.0, "RPBE": 0.0}, "highest_filled_and_lowest_empty_level_from_the_upper_vacuum_eV": {"r²SCAN+rVV10": [-6.17, -4.39], "HSE06+rVV10": [-6.45, -4.27]}}, "structures": {"about": "Cartesian positions in Å, from r²SCAN+rVV10, of the guest and of 24 of the sheet's atoms about its way.", "cell": [[14.276, 8.242, 0.0], [-14.276, 8.242, 0.0], [0.0, 0.0, 17.0]], "empty": ["Mo 3.17 -0.05 0.00", "S -3.13 1.81 1.54", "S -3.13 1.81 -1.54", "S 1.66 -0.96 1.57", "S 1.66 -0.96 -1.57", "Mo -1.54 2.77 0.00", "S 0.00 1.92 1.57", "S 0.00 1.92 -1.57", "Mo 1.54 2.77 0.00", "S 3.13 1.81 1.55", "S 3.13 1.81 -1.55", "S 1.59 4.61 1.55", "Mo -1.63 -2.72 0.00", "S 0.00 -3.61 1.55", "S 0.00 -3.61 -1.55", "Mo 1.63 -2.72 0.00", "S 3.20 -3.68 -1.55", "S -3.20 -3.68 1.55", "S -3.20 -3.68 -1.55", "S -4.79 -0.93 1.55", "S -4.79 -0.93 -1.55", "Mo -3.17 -0.05 0.00", "S -1.66 -0.96 1.57", "S -1.66 -0.96 -1.57"], "landing_from_above": ["Mo 0.00 0.00 0.00", "Mo 3.17 0.00 0.00", "S -3.17 1.83 1.56", "S -3.17 1.83 -1.56", "S 1.59 -0.92 1.56", "S 1.59 -0.92 -1.56", "Mo -1.59 2.75 0.00", "S 0.00 1.83 1.56", "S 0.00 1.83 -1.56", "Mo 1.59 2.75 0.00", "S 3.17 1.83 1.56", "S 3.17 1.83 -1.56", "S 1.59 4.58 1.56", "Mo -1.59 -2.75 0.00", "S 0.00 -3.66 1.56", "S 0.00 -3.66 -1.56", "Mo 1.59 -2.75 0.00", "S 3.17 -3.66 -1.56", "S -3.17 -3.66 1.56", "S -3.17 -3.66 -1.56", "S -4.76 -0.91 1.56", "S -4.76 -0.91 -1.56", "Mo -3.17 0.00 0.00", "S -1.59 -0.92 1.56", "S -1.59 -0.92 -1.56"]}, "run_times": ["relaxation with r²SCAN+rVV10 in our DFT code (3 atoms): 6 s on 8 vCPUs (AMD EPYC).", "starting structures, relaxed by the learned potential PET-MAD-S 1.6 (80 atoms): 63 s on 4 vCPUs (AMD EPYC).", "r²SCAN+rVV10 relaxations in our DFT code, with searches for lower electronic states, 25 runs (80 to 81 atoms): 92 to 829 s each on 16 vCPUs (AMD EPYC).", "a search for resting places and paths, by the learned potential PET-MAD-S 1.6 (81 atoms): 199 s on 8 vCPUs (AMD EPYC).", "single points in our DFT code, with searches for lower electronic states, by r²SCAN+rVV10, rev-vdW-DF2, RPBE, 3 runs (1 to 81 atoms): 29 to 467 s each on 16 vCPUs (AMD EPYC).", "HSE06+rVV10 single point in our DFT code, started from r²SCAN+rVV10's, with searches for lower electronic states, 3 runs (1 to 81 atoms): 16 to 50 s each on one H200.", "r²SCAN+rVV10 relaxation of the solid metal in our DFT code (1 atoms): 9 s on 8 vCPUs (AMD EPYC)."]}